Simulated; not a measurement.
{"formula": "Ba3Zr2O7", "space_group": "I4/mmm", "property": "point defect", "of": {"defect": "Zr on Ba's site", "site": ["Ba", "4e", 0, 0, 0.186]}, "method": {"name": "HSE06 supercell at one k-point, with the atoms held where r²SCAN left them after a search in PBEsol, and corrected for its size", "program": "VASP 6.6.1, with our DFT code for the band gap and the permittivities, and pydefect 0.10.1 for the correction", "known_error": "This sort of defect wasn't checked systematically, but donors' levels deeper than 0.1 eV were 0.3 eV from measured ones on average, and anion vacancies' 0.5 eV."}, "notes": ["VASP then ran HSE06 on four of the defect's structures and on the perfect cell, with the atoms held. Those are the states that were stable in r²SCAN or might become so, with any other spin that lay lowest in PBEsol but that neither of the two could hold, and the hybrid hasn't tested any other charge. The valence-band top is the perfect cell's highest level, moved by r²SCAN's step from its k-point to the true top, and the gap of 4.7 eV is HSE06's by our DFT code.", "Only the nearest neighbours are listed, so longer bonds may be left out.", "The remaining notes are on the crystal's structure and ground state.", "The gap in r²SCAN is typically 20 to 30% too narrow, by our tests."], "caution": "Some of these results are doubtful; see the notes after them.", "values": {"host_band_gap_eV": 4.68, "stable_charges": [2, 1, 0], "further_charges_may_be_stable": true, "transition_levels": [{"charges": "+2/+1", "above_valence_band_eV": 4.37, "below_conduction_band_eV": 0.32}, {"charges": "+1/0", "above_valence_band_eV": null, "below_conduction_band_eV": null}]}, "structure": {"cell": {"a": 4.204, "c": 21.853}, "sites": [["Ba", "2a", 0, 0, 0], ["Ba", "4e", 0, 0, 0.186], ["Zr", "4e", 0, 0, 0.4027], ["O", "2b", 0, 0, 0.5], ["O", "4e", 0, 0, 0.307], ["O", "8g", 0, 0.5, 0.0962]], "relaxed_in": "r²SCAN", "starting_structure": "a calculated one from the Materials Project"}, "ground_state": {"method": "r²SCAN", "program": "our DFT code", "energy_above_hull_meV_per_atom": 0, "magnetic_order": "none"}, "notes_on_the_results": {"notes": ["Charges from +2 to 0 were calculated, in a supercell of 108 atoms whose images lie 12.6 Å apart. There, at one mean-value k-point, away from Γ, VASP relaxed 13 defect structures with PBEsol, and then, with r²SCAN, the best at each charge that the defect held. A relaxation stops, often at its first step in the second functional, once it is predicted to gain under 4 meV more in the first or 8 meV in the second, and that gain is counted. One that runs out of steps may have up to 50 meV left. The size correction (after Kumagai and Oba) uses a static permittivity of 24 to 45 by axis. Of two sites it is on the one that is lowest at a charge of +2, by 1.34 eV in PBEsol. Its other charges were started only there, and on another site its levels may differ.", "A carrier that is widely spread in r²SCAN isn't shown to be localised in the hybrid. In so small a cell its exchange with itself and the size correction then make its level too deep, so that isn't settled.", "As the Fermi level rises through the gap, the defect's charge goes from +2 to +1, then 0. (+2/+1) lies 4.37 eV above the valence-band top and 0.32 eV below the conduction-band bottom. (+1/0) isn't settled, and came out 4.48 eV above the valence-band top and 0.20 eV below the conduction-band bottom. No negative state was found to be stable in the gap.", "Counting from the valence-band top, the study from r²SCAN's energies, in the same gap, has (+2/+1) at 4.10 eV; (+1/0) not settled. That study's energy at a charge of +1 isn't plain r²SCAN's, whose self-interaction tends to spread a carrier. The trapped electron's energy is taken from its orbital, as calculated in the same structure without that carrier.", "At a charge of +2, it has 6 O at 1.97 to 2.52 Å, where Ba had 9 O at 2.64 to 2.98 Å (of which 3 O are now 3.49 to 3.74 Å away), and lies 0.6 Å off the site, and one O atom has moved 0.9 Å towards the defect's site. At a charge of +1, with one unpaired electron and 80% of the atoms' spin on one Zr, it has 4 O at 2.02 to 2.31 Å, where Ba had 9 O at 2.64 to 2.98 Å (of which 5 O are now 3.33 to 3.81 Å away), and lies 0.9 Å off the site. At a charge of 0, it has 4 O at 2.06 to 2.35 Å, where Ba had 9 O at 2.64 to 2.98 Å (of which 5 O are now 3.52 to 4.00 Å away), and lies 1.0 Å off the site.", "With self-interaction taken out, the study in r²SCAN traps an electron 0.58 eV from the conduction-band bottom, at a charge of +1. Methods can differ by half an eV or more on such a carrier, even on one structure.", "Where Zr has a partly filled d or f shell, its levels are less sure, since its structures and spins come from semilocal functionals, and a hybrid too can misplace such a shell. No run was made at a negative charge, since the search stops where PBEsol shows no level of the defect's own for more electrons, so such a state isn't ruled out.", "HSE06 often makes so wide a gap too narrow, by a few tenths of an eV or, in the widest, by over 2 eV, so levels may lie further from one edge or both than is given, and one just inside the true gap may be missed."]}, "run_times": {"this_property": ["Our DFT code, r²SCAN single point (12 atoms, 64 k-points): 7 s on 4 vCPUs (Intel Xeon 6975P-C).", "Our DFT code, HSE06 single point with band energies (12 atoms, 25 k-points, bands at 5 k-points): 49 s on 16 vCPUs (AMD EPYC).", "Our DFT code, r²SCAN single point with band energies (12 atoms, 147 k-points, bands at 4 k-points): 11 s on 4 vCPUs (AMD EPYC).", "Our DFT code, r²SCAN DFPT Γ-point phonons, permittivity and Born charges with their ground state (12 atoms, 64 k-points, further k-points of its own for the field's response): 58 s on 4 vCPUs (AMD EPYC).", "pydefect, finite-size charge corrections, 24 runs: 2 to 6 s each on 4 vCPUs, summing to 74 s.", "Its runs, timed or not, include those on the perfect crystal, and the semilocal search for the defect's structures."]}}